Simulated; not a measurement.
{"formula": "CeRu4Sb12", "space_group": "Im-3", "property": "a calculation that gave no result", "of": "relaxed structure and ground state", "method": {"name": "vdW-DF3-opt2", "program": "VASP 6.6.1", "in_general": "The crystal is relaxed with density functional theory in VASP, a plane-wave PAW code, using vdW-DF3-opt2, a nonlocal van der Waals functional, with spin. DFT starts from a learned potential's guess (PET-MAD or PET-OMat) where that lies near the starting structure, and from the starting structure too where the guess goes far. A few collinear magnetic orders are tried wherever a moment survives, and the relaxation keeps the starting symmetry unless such an order lowers it. All this is at 0 K, for perfectly ordered crystals, without zero-point energy, spin–orbit coupling or a Hubbard U. VASP gives the energies, forces and stresses, and our own optimiser moves the atoms and the cell, with the stress corrected for the finite cutoff."}, "notes": ["Its times may leave out other runs that it had begun."], "structure": {"relaxed_in": null, "starting_structure": "a calculated one from the Materials Project", "before_relaxation": {"space_group": "Im-3", "cell": {"a": 9.377}, "sites": [["Ce", "2a", 0, 0, 0], ["Ru", "8c", 0.25, 0.25, 0.25], ["Sb", "24g", 0, 0.158, 0.3383]]}}, "notes_on_the_results": {"notes": ["The electrons did not reach self-consistency."]}, "run_times": {"this_calculation": ["VASP, vdW-DF3-opt2 single point, 8 runs: from 7.8 min (17 atoms, 4×4×4 k-mesh, spin-polarised, light settings) to 3.1 h (34 atoms, 32 k-points, spin-polarised, light settings) on 32 vCPUs, summing to 7.3 h.", "The learned potential PET-OMat, finite-difference Hessian to precondition DFT's relaxation, 4 runs: from 8 s (17 atoms) to 13 s (34 atoms) on 4 vCPUs, summing to 41 s.", "VASP, vdW-DF3-opt2 relaxation, with its SCF unconverged (17 atoms, 4×4×4 k-mesh, spin-polarised): 55 min on 32 vCPUs (AMD EPYC).", "VASP, check of an input that wasn't run, unfinished, 2 runs: 1 to 2 s each on 32 vCPUs (AMD EPYC).", "VASP, vdW-DF3-opt2 relaxation, 4 runs: from 26 min (17 atoms, 4×4×4 k-mesh, 3 steps) to 5.3 h (34 atoms, 3×3×3 k-mesh, spin-polarised, 15 steps) on 32 vCPUs (AMD EPYC), summing to 9.8 h.", "VASP, vdW-DF3-opt2 single point, with its SCF unconverged, 2 runs (17 atoms, 4×4×4 k-mesh): 38 to 46 min each on 32 vCPUs (AMD EPYC).", "Together these used 623 vCPU-hours."]}}